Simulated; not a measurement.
{"material": "amorphous Al₈₂Hf₁₈ oxynitride with 48% N", "nominal_atomic_percent": {"Al": 35.93, "Hf": 7.89, "N": 26.97, "O": 29.22}, "how_its_cells_were_made": "The learned potential PET-MAD-S 1.6 cooled 6 melts of about 100 atoms (starting temperature 3700 to 4400 K) at 81 to 260 K/ps, with its pressure corrected to DFT's, to 45% of their starting temperature, and then to 300 K in a few ps. VASP, in r²SCAN+rVV10 without spin, then relaxed each glass's atoms and volume at 0 K. Springs kept the hot anions from pairing. So fast a quench leaves more disorder than a real glass has, and the composition may really crystallise or unmix.", "cell": "Number 6 of 6. One cell's values scatter about the glass's.", "atoms_in_the_cell": {"Al": 38, "Hf": 8, "N": 28, "O": 31}, "structure": {"method": "A learned potential's quench, last relaxed in r²SCAN+rVV10 by our DFT code.", "cubic_cell_side_angstrom": 10.555, "positions_angstrom": {"Al": [[3.14, 4.58, 0.8], [7.85, 9.0, 9.62], [8.85, 6.67, 5.86], [3.28, 7.41, 0.51], [5.28, 9.79, 6.56], [10.13, 0.76, 4.61], [6.11, 7.21, 5.47], [9.47, 5.05, 1.38], [4.44, 8.59, 3.14], [8.49, 10.38, 6.82], [7.17, 9.67, 4.19], [5.53, 4.63, 6.87], [3.76, 0.35, 4.45], [5.35, 7.43, 8.59], [9.37, 1.91, 10.54], [10.54, 4.08, 4.59], [8.93, 9.72, 1.94], [6.24, 8.42, 0.89], [10.32, 9.99, 9.33], [1.66, 6.08, 3.0], [7.76, 7.28, 3.01], [5.42, 2.67, 3.49], [1.02, 2.36, 2.29], [4.92, 5.77, 2.43], [10.24, 5.19, 8.66], [7.51, 4.73, 4.14], [0.43, 8.4, 4.4], [10.15, 7.88, 7.75], [10.34, 7.63, 1.23], [6.51, 1.91, 5.75], [7.93, 6.1, 9.33], [4.54, 10.03, 9.55], [3.16, 7.74, 5.5], [5.24, 4.51, 9.74], [6.7, 1.04, 0.58], [1.46, 9.56, 2.08], [7.55, 3.19, 8.54], [2.28, 7.88, 8.47]], "Hf": [[1.97, 2.19, 9.72], [2.95, 3.42, 4.72], [1.6, 10.39, 6.67], [4.21, 2.11, 7.48], [8.49, 2.31, 2.83], [0.17, 2.51, 7.41], [3.52, 1.26, 1.69], [2.69, 5.06, 8.19]], "N": [[10.4, 8.81, 2.71], [7.29, 8.94, 2.34], [1.11, 3.92, 8.79], [9.94, 0.87, 6.42], [2.73, 1.76, 3.58], [5.53, 1.73, 1.87], [9.18, 5.24, 4.78], [4.77, 7.63, 1.63], [8.89, 9.35, 8.19], [0.05, 1.28, 9.38], [2.39, 2.96, 1.08], [8.96, 6.39, 7.77], [10.3, 2.37, 3.75], [3.87, 3.37, 9.14], [5.66, 8.09, 6.97], [6.82, 7.45, 9.85], [7.09, 2.88, 4.28], [4.65, 1.87, 5.25], [3.39, 9.66, 5.85], [6.27, 2.97, 7.27], [6.25, 10.0, 10.35], [9.46, 9.05, 0.18], [1.04, 9.18, 8.19], [1.9, 7.39, 4.21], [3.84, 8.3, 9.42], [2.19, 1.58, 7.5], [6.93, 0.11, 5.95], [7.7, 7.87, 4.81]], "O": [[3.18, 9.84, 2.7], [1.16, 0.67, 1.59], [1.47, 4.41, 3.6], [4.47, 4.21, 3.56], [6.45, 5.46, 5.68], [1.7, 8.22, 0.89], [2.87, 6.91, 7.05], [6.97, 4.58, 9.45], [6.55, 5.94, 3.14], [5.32, 9.9, 4.0], [4.86, 0.27, 7.99], [10.06, 3.04, 1.17], [3.38, 0.6, 10.3], [4.6, 7.34, 4.45], [3.1, 5.85, 2.05], [0.48, 5.94, 1.68], [4.96, 4.73, 0.89], [3.79, 4.17, 6.52], [9.35, 5.37, 10.18], [0.91, 6.61, 8.56], [8.25, 4.21, 2.4], [0.88, 10.14, 4.72], [1.06, 3.63, 5.93], [8.46, 0.88, 1.27], [5.01, 5.64, 8.31], [8.64, 0.22, 3.74], [9.16, 3.6, 8.04], [10.21, 7.92, 5.94], [2.96, 5.85, 10.09], [7.67, 2.04, 9.89], [8.79, 6.71, 1.73]]}}, "density": {"method": "The volume that VASP's r²SCAN+rVV10 gave after the learned potential's quench.", "known_error": "It was 4% from the measured density (root mean square) in 45 oxide glasses and dense films.", "g_per_cm3": 4.72}, "thermal_conductivity": {"method": "Calculated by the harmonic theory of Allen and Feldman, in r²SCAN+rVV10 without spin, by our plane-wave PAW DFT code. That relaxed the cell's atoms again at its volume, to 0.003 eV/Å, and found its force constants by perturbation theory, at 500 eV and Γ. They were interpolated to 4×4×4 wavevectors, with the long-ranged forces of the Born charges. A mode's diffusivity sums its couplings to the others by the heat flux, and we gave that sum's delta function a Gaussian's standard deviation of 1.4 meV, which is four spacings of the lower half of the modes. The modes have Bose–Einstein statistics, and the structure is frozen at every temperature. Anharmonicity, the long free paths of sound waves, any electrons' heat and a film's interfaces are left out.", "known_error": "It usually reads low, and it failed its check on films. For about 55 bulk oxide glasses at room temperature, it gave a median 0.8 of the measured value, and 0.65 to 1.1 for eight in ten. About a quarter of those were measured as diffusivities, which we multiplied by our own heat capacities. For 19 oxide and nitride films the median was 0.8 too, but that range was 0.5 to 1.6, and it predicted the changes between one laboratory's films no better than assuming none. In–Zn and In–Ga–Zn oxides read 0.45 to 0.75, and no oxide of Hf or Zr could be checked. Other temperatures are nearly unchecked, and the cold values can be much lower still, as Si₃N₄'s was at 100 K.", "at_300_k_w_per_m_k": 1.17, "along_x_y_and_z_at_300_k_w_per_m_k": [1.14, 1.17, 1.19], "by_temperature_w_per_m_k": {"100 K": 0.429, "150 K": 0.692, "200 K": 0.901, "250 K": 1.06, "300 K": 1.17, "400 K": 1.32, "500 K": 1.4, "600 K": 1.45}}, "dielectric_response": {"method": "Perturbation theory in r²SCAN+rVV10 by our DFT code, on a shifted 2×2×2 mesh, with the ions' part from the harmonic modes at Γ. One soft mode can dominate that part in a cell.", "known_error": "These weren't themselves checked against measurements. In 356 oxide cells both constants were a median 2% above those of a method in VASP, whose static constant erred by about 25% against measured oxides. That one was 1.6 to 1.8 times too high for five of nine films with much La or Zr, and only 0.4 to 0.6 of the four highest measured constants, those of Nb₂O₅, SrTa₂O₆, LaLuO₃ and a bismuth borate.", "electronic_dielectric_constant": 4.08, "static_dielectric_constant": 12.5, "mean_born_charges_e": {"Al": 2.76, "Hf": 4.39, "N": -2.57, "O": -2.2}}, "notes_on_the_results": {"remarks": ["1 of the 6 melts showed Bragg peaks at first, and ended amorphous only when cooled again, faster."]}, "run_times": ["r²SCAN+rVV10 relaxation, perturbation theory with a field and Allen–Feldman sums in our DFT code (105 atoms): 480 s on 16 vCPUs (AMD EPYC)."]}